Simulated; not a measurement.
{"step": "Ru(CH2CHCH2)2(cod)* + O* → Ru(CH2CHCH2)(CH2CHCH)(cod)* + OH*", "covered_by": "O*, 12 in the cell, or 7.5 a nm²", "abbreviations": {"cod": "1,5-cyclooctadiene, C8H12"}, "face": "Ru(0001)", "about": "Part of a network of reactions for the thermal atomic layer deposition of Ru on itself. The slab was cut from the crystal at rev-vdW-DF2's lattice (a = 2.711, c = 4.276 Å), and is 6.4 Å thick, with its lowest 50% of atoms held. In rev-vdW-DF2's tests of this slab with Cl, CO and an adatom, a finer k-mesh than the energies' moved an energy of adsorption by up to 0.01 eV (0.5%), a wider cell (where the site was the same) by 0.01 eV (0.6%), and more held layers by 0.07 eV (3.3%), where the percentages are of those energies' mean size.", "method": "Plane-wave PAW DFT in our DFT code. rev-vdW-DF2 made the structures and vibrations, from starts that learned potentials proposed, and r²SCAN+rVV10, optB88-vdW and RPBE are single points on those structures. optB88-vdW is close kin to rev-vdW-DF2, so their agreement shows little. RPBE has no dispersion, so it binds large fragments too weakly, to the slab and to each other. A star marks what is adsorbed. Energies are electronic, with no zero-point energy unless they say so. PET-MAD ran with D3 dispersion. The slab is Ru100, with its lowest 50 atoms held, in a cell of 1.59 nm² by 27.5 Å, with a dipole correction. Its k-mesh is 2×2 shifted for structures and 3×3 shifted for energies, which are extrapolated from a Gaussian smearing of 0.2 eV. Each energy had a search for lower electronic states. rev-vdW-DF2's also tested for a magnet, and the other methods have spin only where it found one. In a bond or a structure the slab's atoms are marked (s) and the layer's (l), and z is from the slab's highest atom under the layer alone. Atoms count as bonded within 1.22 times the sum of their covalent radii plus 0.1 Å, and hollows of different stacking aren't told apart. Wavenumbers are with the slab held still, so by the reduced mass the stretch of a bond to one of its atoms is too low, by up to about half where that atom is much the lighter. The layer is held still too, so the stretch of a heavy atom's bond to one of its light atoms can be several times too low. The layer's copies are spectators, and whatever the equation names is added to them. Every structure has that same count, which stay whole on the slab but are arranged anew, and its energy is taken against the layer alone, as its own search arranged it, which needn't be the lowest way. What is added can squeeze the spectators into the rest of a small cell, which can cost more than on a wide face at this coverage. Only a metal atom that is added, bare or in a complex, may bond to spectators, and not if one of its ligands is their like. Any other bond to one counts as another species, and so as another step. Whether such a layer would form, or last at a process's temperature, isn't tested here. Each reactant and product is at its lowest found, in a cell of its own with the whole layer. But Ru(CH2CHCH2)2(cod)* was sought by landing the free molecule, so a lower form may lie behind a barrier. A path may pass through such a form, and the values still count from the given one.", "the_layer_alone_in_rev-vdW-DF2": {"copies_by_their_bonds": {"O to 3 Ru": 12}}, "search": "The learned potential PET-MAD began 18 scans and 40 guesses with the bonds half made, tried tops in 64 further arrangements of the spectators, and refined the lowest. DFT tried 2 of its lowest paths, and a lower one may exist. Moves between sites, of the spectators too, are taken to be faster than the step.", "known_errors": ["Against 15 barriers of small molecules on Ru, Rh, Ir and NiAl, derived from measurements (three are those of functionals that match molecular beams, one of them RPBE), the mean absolute error was 0.41 eV (46% of the mean size) in rev-vdW-DF2, 0.50 (55%) in r²SCAN+rVV10, 0.35 (39%) in optB88-vdW and 0.16 (18%) in RPBE. On average rev-vdW-DF2 put the 7 from the gas 0.56 eV (77%) too low, the 5 splittings on the surface 0.29 eV (31%) too low and the 3 recombinations 0.28 eV (22%) too high. In rev-vdW-DF2, 29 differences between them of over 0.2 eV (0.87 on average) were 58% off, and 86% had the right sign. So rev-vdW-DF2 missed our pass mark (0.2 eV and 25%, with differences under 50% off and 85% right in sign). RPBE met it. Trends between faces are barely tested. No measured case had a halogen, a precursor or a large ligand, or was on Mo or a silicide.", "In all 26 whole reactions that were checked against tabulated enthalpies (of metal halides, carbonyls and RuO₄), all four methods put the way from the gaseous precursor to the film too far uphill, by a mean 1.6 to 1.9 eV a molecule (47% to 57% of the mean size). Their spread doesn't show this error, and how it's shared among the steps is unknown.", "That check is of clean faces. Among spectators only two values were checked, water's binding among O on Ru and CO's barrier to burning among O on Rh (with 0.44 of a layer, against the measured 0.5), and the mean absolute error was 0.18 eV (20% of the mean size) in rev-vdW-DF2, 0.33 (37%) in r²SCAN+rVV10, 0.18 (21%) in optB88-vdW and 0.27 (30%) in RPBE. These are too few for a pass.", "A lower arrangement may exist. A fragment that is no step's reactant has seldom had such a start.", "Of 161 random states and tops on covered faces, a search twice as long from another seed found one lower by over 0.1 eV for 29 (18%), by 1.12 eV at most, and only a higher one for 25. It found one for 1 of the 2 that had none.", "In 14 random cases with no spin in the narrower cells, VASP's r²SCAN+rVV10 gave the saddles' heights over their two ends within 0.008 eV of this program's on average (1.0% of their mean size), and 0.04 eV at worst."], "outcome": "The top is a saddle that was converged on DFT's forces, with a negative curvature along its mode. DFT relaxations from its two sides gave the structures before and after it. Those could stop at 0.05 eV/Å, so either may be a shelf and no true minimum.", "top_above_the_reactants_eV": {"covered": {"rev-vdW-DF2": 1.39, "r²SCAN+rVV10": 1.55, "optB88-vdW": 1.38, "RPBE": 1.39, "range": "0.17 eV, 12% of their mean size (0.17 eV without RPBE)"}, "clean": {"r²SCAN+rVV10": 1.33, "optB88-vdW": 1.35, "RPBE": 1.25}}, "rise_of_the_top_from_the_clean_face_eV": {"r²SCAN+rVV10": 1.04, "optB88-vdW": 0.56, "RPBE": 0.63, "signs": "agree"}, "rates": {"about": "By transition-state theory, at kT/h over the highest in free energy of the top and the two sides, with no tunnelling, diffusion or count of equivalent paths. Where two fragments meet, a constant is per site, and is to be multiplied by both coverages. The adsorbate's atoms vibrate harmonically on a rigid slab, with imaginary modes and those under 50 cm⁻¹ raised to that, which understates the entropy of what is loosely bound. They leave out the layer's own vibrations and the entropy of its arrangements. The products apart have no energy here, so no rise to them is counted.", "°C": [200, 300, 400], "forward": {"rev-vdW-DF2_zero_point_change_to_the_top_eV": -0.14, "rev-vdW-DF2_prefactor_over_the_top_at_300_°C_per_s": "2.0e+12", "log10_rate_constant_per_s": {"rev-vdW-DF2": [-1.0, 1.3, 3.0], "r²SCAN+rVV10": [-2.7, -0.1, 1.8], "optB88-vdW": [-0.9, 1.4, 3.1], "RPBE": [-1.0, 1.3, 3.0], "range": [1.8, 1.5, 1.3], "range_without_RPBE": [1.8, 1.5, 1.3]}}}, "in_rev-vdW-DF2": {"apart": {"Ru(CH2CHCH2)2(cod)*": "C to 1 Ru (×2)", "O*": "O to 3 Ru"}, "along_the_path": {"before": {"eV_against_the_top_on_the_structures_mesh": -1.07, "parting_C15–H16_Å": 1.1, "forming_H16–O38_Å": 2.18, "bonded": "C to 1 Ru; O to 3 Ru"}, "top": {"eV_against_the_top_on_the_structures_mesh": 0.0, "parting_C15–H16_Å": 1.45, "forming_H16–O38_Å": 1.22, "bonded": "C to 1 Ru; O to 2 Ru"}, "after": {"eV_against_the_top_on_the_structures_mesh": -0.63, "parting_C15–H16_Å": 2.61, "forming_H16–O38_Å": 0.99, "bonded": "C to 2 Ru; O to 2 Ru"}}, "at_the_top": {"bonds_to_the_slab_Å": {"C15–Ru(s)": [2.15], "O38–Ru(s)": [2.02, 2.05]}, "own_bonds_Å": {"Ru1–C2": 2.2, "Ru1–C5": 2.19, "C2–C5": 1.42, "Ru1–C7": 2.27, "C5–C7": 1.41, "Ru1–C10": 2.21, "Ru1–C13": 2.2, "C10–C13": 1.41, "Ru1–C15": 2.44, "C13–C15": 1.44, "Ru1–C18": 2.27, "Ru1–C20": 2.26, "C18–C20": 1.4, "C20–C22": 1.51, "C22–C25": 1.54, "Ru1–C28": 2.25, "C25–C28": 1.52, "Ru1–C30": 2.22, "C28–C30": 1.41, "C30–C32": 1.51, "C18–C35": 1.52, "C32–C35": 1.54, "H16–O38": 1.22}, "bader_charge_e": -0.34, "bader_charges_e": {"Ru1": 0.75, "C2": -0.1, "C5": -0.06, "C7": -0.12, "C10": -0.11, "C13": -0.1, "C15": -0.43, "C18": -0.1, "C20": -0.1, "C22": 0.05, "C25": 0.05, "C28": -0.12, "C30": -0.08, "C32": 0.06, "C35": 0.05, "O38": -0.89}, "work_function_eV": {"the_layer_alone": 6.06, "with_it": 4.74}, "wavenumbers_cm-1": "1385i 33 36 55 69 86 94 143 162 185 195 200 213 236 245 265 269 297 302 312 329 354 363 372 382 393 424 443 468 495 504 549 554 564 592 680 684 772 777 780 786 788 800 826 832 848 858 880 909 919 932 944 957 964 971 980 988 993 1002 1006 1009 1042 1061 1087 1097 1148 1167 1176 1187 1203 1212 1214 1220 1224 1240 1254 1286 1290 1318 1322 1356 1367 1395 1399 1407 1428 1439 1463 1465 1467 1470 1493 1499 2896 2901 2927 2953 2959 2964 2984 2993 3002 3017 3023 3028 3030 3039 3042 3044 3046 3052 3098 3112 3126", "to_the_nearest_spectators_Å": ["H17–O(l) 2.23", "H8–O(l) 2.38", "H14–O(l) 2.41"], "structure_Å": "Ru1 0.00 0.00 4.42; C2 -0.90 0.99 6.17; H3 -1.27 0.24 6.86; H4 -0.31 1.78 6.64; C5 -1.64 1.33 5.00; H6 -1.55 2.34 4.59; C7 -2.24 0.33 4.22; H8 -2.64 0.59 3.24; H9 -2.69 -0.56 4.68; C10 1.07 1.85 3.85; H11 2.14 1.64 3.80; H12 0.81 2.76 4.41; C13 0.22 1.46 2.79; H14 -0.69 2.04 2.60; C15 0.43 0.26 2.04; H16 -0.77 -0.55 1.95; H17 1.38 -0.25 2.25; C18 -0.62 -1.86 5.57; H19 -1.65 -1.71 5.88; C20 -0.41 -2.21 4.23; H21 -1.29 -2.28 3.58; C22 0.82 -2.90 3.69; H23 0.73 -4.00 3.85; H24 0.82 -2.78 2.60; C25 2.14 -2.36 4.26; H26 2.42 -2.89 5.18; H27 2.94 -2.55 3.54; C28 2.07 -0.86 4.53; H29 2.71 -0.27 3.87; C30 1.73 -0.30 5.77; H31 2.14 0.69 6.00; C32 1.37 -1.10 6.99; H33 2.28 -1.54 7.43; H34 0.96 -0.42 7.75; C35 0.33 -2.21 6.70; H36 0.84 -3.16 6.47; H37 -0.26 -2.40 7.61; O38 -1.75 -1.14 1.53; Ru(s) 0.34 0.19 -0.10; Ru(s) -2.30 0.02 -0.05; Ru(s) -0.96 -2.17 -0.02; O(l) 2.97 -1.38 1.16; O(l) -3.70 0.87 1.13; O(l) -2.28 3.18 1.19"}}, "notes": ["Some of the clean face's values are from a cell of another width."], "doubts": ["Some of these results are doubtful; see the notes after them."], "notes_on_the_results": {"doubts": ["On PET-MAD 13 of 112 starts of Ru(CH2CHCH2)2(cod)* on the clean face broke up, so it may split as it lands. Its state is only the lowest that stayed whole."]}, "run_times": ["a search for a fragment's layers with the learned potential PET-MAD (137 atoms): 3,325 s on 16 vCPUs (AMD EPYC).", "anneals by molecular dynamics, and relaxations with a learned potential, and not DFT (112 atoms): 113 s on one shared H100.", "relaxations with a learned potential, and not DFT (112 atoms): 1 s on one shared H100.", "rev-vdW-DF2 relaxation of a slab in our DFT code, 4 runs (112 atoms): 83 to 99 s each on 16 vCPUs (AMD EPYC).", "rev-vdW-DF2 single point on a slab in our DFT code, with a search for lower electronic states, 4 runs (112 to 150 atoms): 66 to 950 s each on 16 vCPUs (AMD EPYC).", "a search for a fragment's poses with the learned potential PET-MAD (137 atoms): 1,658 s on 16 vCPUs (Intel Xeon).", "a search for a step's saddles with the learned potential PET-MAD, 2 runs (138 to 150 atoms): 2,593 to 2,813 s each on 16 vCPUs (AMD EPYC, Intel Xeon).", "a search for a fragment's poses among spectators with the learned potential PET-MAD (149 atoms): 546 s on 16 vCPUs (Intel Xeon).", "rev-vdW-DF2 search for a saddle and its ends in our DFT code, with the learned potential PET-MAD choosing the steps (150 atoms): 2,341 s on 16 vCPUs (Intel Xeon).", "r²SCAN+rVV10 single point on a slab in our DFT code, with a search for lower electronic states, 2 runs (112 to 150 atoms): 411 to 497 s each on 16 vCPUs (AMD EPYC).", "optB88-vdW single point on a slab in our DFT code, with a search for lower electronic states, 2 runs (112 to 150 atoms): 93 to 573 s each on 16 vCPUs (AMD EPYC, Intel Xeon).", "RPBE single point on a slab in our DFT code, with a search for lower electronic states, 2 runs (112 to 150 atoms): 111 to 117 s each on 16 vCPUs (AMD EPYC).", "rev-vdW-DF2 force constants of an adsorbate by finite differences in our DFT code, 7 runs (150 atoms): 1,219 to 5,050 s each on 16 vCPUs (AMD EPYC, Intel Xeon)."]}